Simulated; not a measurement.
{"formula": "Lu5Sn3", "space_group": "P6_3/mcm", "property": "a structure, formation energy and energy above competing phases from up to four learned potentials", "method": {"name": "a look by learned potentials, starting from the crystal as relaxed in r²SCAN", "program": "UPET 0.3.1; MACE 0.3.16; ASE 3.30", "run_in": "the learned potential PET-MAD", "as_run": ["Learned potentials relaxed the crystal again, with its symmetry kept, so the structure and all values here come from their relaxations and not from DFT's. They give no moments and no gap. This is PET-MAD's structure."], "in_general": "Up to four learned potentials, and not DFT, relax the crystal, its elements and its likeliest competing phases: PET-MAD 1.6 and PET-OMATPES, which learned r²SCAN, and PET-OMat and MACE-MPA-0, which learned PBE. The first that suits it gives the values. None has dispersion or tells magnetic orders apart. For nine in ten dense, nonmagnetic crystals, volume was within 1% of r²SCAN's, and energy above competing phases within 25 meV per atom. ASE relaxes each structure, and our own scripts compare their energies. A gas is taken as a solid, with a fixed correction to r²SCAN's gas in the potentials that learned that functional."}, "notes": ["potential | learned from | space group | volume (Å³ per atom) | formation energy (eV per atom) | height above the lowest mixture (meV per atom)", "Fixed settings of the potentials' relaxations of a crystal and its competing phases, unless a run says otherwise: BFGS moves the atoms and the cell together, in steps of up to 0.15 Å, until the forces are under 0.003 eV/Å or ten energies in a row lie within 0.04 meV per atom. It stops after 300 steps, or fewer in a cell of over 20 atoms, and has then settled only if its energy moved by under 2 meV per atom in the last fifth of those steps."], "structure": {"cell": {"a": 8.717, "c": 6.356}, "sites": [["Lu", "4d", "1/3", "2/3", 0], ["Lu", "6g", 0.2374, 0, 0.25], ["Sn", "6g", 0.6054, 0, 0.25]], "relaxed_in": "r²SCAN", "starting_structure": "a calculated one from the Materials Project"}, "values": {"volume_in_a_learned_potential_at_its_own_relaxed_structure_in_Å³_per_atom": 25.82, "formation_energy_in_a_learned_potential_at_its_own_relaxed_structures_in_eV_per_atom": -0.741, "energy_above_competing_phases_in_a_learned_potential_at_its_own_relaxed_structures_in_meV_per_atom": -112}, "notes_on_the_results": {"notes": ["Learned potentials relaxed the crystal again, with its symmetry kept, so the structure and all values here come from their relaxations and not from DFT's. They give no moments and no gap. This is PET-MAD's structure.", "Relaxed Lu₅Sn₃: space group P6_3/mcm, 16 atoms in the primitive cell, 25.82 Å³ per atom, 9.89 g/cm³", "{\"group\": \"P6_3/mcm\", \"cell\": {\"a\": 8.706, \"c\": 6.295}, \"sites\": [[\"Lu\", \"4d\", \"1/3\", \"2/3\", 0], [\"Lu\", \"6g\", 0.2377, 0, 0.25], [\"Sn\", \"6g\", 0.6064, 0, 0.25]]}", "Neighbours: Lu1 has 6 Sn at 3.11 Å and 8 Lu (2 at 3.15 and 6 at 3.74 Å). Lu2 has 5 Sn (2 at 2.99, 1 at 3.21 and 2 at 3.43 Å) and 10 Lu (2 at 3.58, 4 at 3.74 and 4 at 3.77 Å). Sn has 9 Lu at 2.99 to 3.43 Å and 2 Sn at 3.65 Å.", "PET-MAD | r²SCAN | P6_3/mcm | 25.82 | −0.741 | −112", "PET-OMATPES | r²SCAN | P6_3/mcm | 26.13 | −0.773 | −108", "PET-OMat | PBE | P6_3/mcm | 26.54 | −0.675 | −107", "MACE-MPA-0 | PBE | P6_3/mcm | 26.71 | −0.681 | −109", "Each potential's energies are on its own scale. It relaxed the elements too, and the listed phases that were likeliest to compete: 2 compounds of other formulas. In PET-MAD the energy above these competing phases is −112 meV per atom, which is the height above the mixture.", "In PET-MAD, PET-OMATPES and PET-OMat, the lowest mixture is 88% Lu₄Sn₃ (structure by analogy, space group I-43d) and 12% elemental Lu (space group P6_3/mmc), by atoms. In MACE-MPA-0, it is 84% Lu₅Sn₄ (structure by analogy, space group Pnma) and 16% elemental Lu (space group P6_3/mmc), by atoms.", "Relaxing the crystal took 9 steps in PET-MAD, 9 steps in PET-OMATPES (from PET-MAD's result), 11 steps in PET-OMat and 9 steps in MACE-MPA-0."]}, "run_times": {"this_calculation": ["The learned potentials MACE-MPA-0, PET-MAD, PET-OMat and PET-OMATPES, relaxation in each, 7 runs: from 17 s (16 atoms) to 50 s (36 atoms) on 4 vCPUs (AMD EPYC), summing to 3.2 min."]}}